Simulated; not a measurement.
{"formula": "C22H18Cl2N2Pd", "space_group": "P-1", "property": "refractive index and optical absorption", "method": {"name": "r²SCAN+rVV10 by independent particles, moved to HSE06's gap, without excitons, local fields, phonons or spin–orbit coupling", "program": "dft", "known_error": "In our tests on three crystals of molecules or rare-gas atoms the refractive index was 6 to 9% too high, partly because their relaxed cells are denser than the measured ones."}, "notes": ["If this gap lies between the filled and the empty d levels of Pd, excitations within that shell can absorb light far below it.", "The onsets rest on HSE06's gap, which is too narrow in such crystals, and leave out excitons, which lower a real edge and so take back much of that error, or reverse it. In our two tests, that gap lay 0.3 and 0.4 eV above the measured edge of absorption.", "Coordinates of k are in the reciprocal axes of the conventional cell.", "The remaining notes are on the crystal's structure and ground state.", "In a crystal of molecules, the gap in r²SCAN+rVV10 was typically 35 to 45% narrower than by G₀W₀ in our tests."], "values": {"refractive_index_at_long_wavelengths": 1.88, "electronic_permittivity": 3.54, "refractive_index_at_589_nm": 1.94, "refractive_index_at_589_nm_by_polarisation": {"at 24° from b": 1.71, "nearly perpendicular to the bc plane": 1.97, "at 41° from c": 2.12}, "birefringence_at_long_wavelengths": 0.362, "birefringence_at_589_nm": 0.413, "abbe_number": 20, "onset_of_direct_absorption_at_1_per_μm_eV": 4.14, "onset_above_band_gap_eV": 0.25, "onset_of_direct_absorption_at_10_per_μm_eV": 4.49, "direct_absorption_at_589_nm_per_μm": 0, "efficiency_of_an_ideal_solar_cell_0.5_μm_thick_by_direct_absorption_percent": 0.0}, "structure": {"cell": {"a": 6.476, "b": 6.981, "c": 10.695, "alpha": 72.93, "beta": 88.46, "gamma": 76.5}, "sites": [["N", "2i", 0.2397, 0.7626, 0.0937], ["H", "2i", 0.0439, 0.8768, 0.4126], ["H", "2i", 0.0102, 0.3401, 0.3647], ["H", "2i", 0.0463, 0.6559, 0.2408], ["H", "2i", 0.2426, 0.0004, 0.7568], ["H", "2i", 0.241, 0.4237, 0.9307], ["H", "2i", 0.2975, 0.6728, 0.7204], ["H", "2i", 0.3527, 0.6956, 0.5145], ["H", "2i", 0.4044, 0.9172, 0.2951], ["H", "2i", 0.4536, 0.8564, 0.9546], ["Pd", "1a", 0, 0, 0], ["C", "2i", 0.1065, 0.1658, 0.5643], ["C", "2i", 0.1368, 0.2877, 0.4399], ["C", "2i", 0.2067, 0.6299, 0.207], ["C", "2i", 0.2701, 0.094, 0.6601], ["C", "2i", 0.3326, 0.3383, 0.4099], ["C", "2i", 0.3699, 0.4716, 0.2807], ["C", "2i", 0.3953, 0.4102, 0.8879], ["C", "2i", 0.4282, 0.5477, 0.7707], ["C", "2i", 0.435, 0.7452, 0.0466], ["C", "2i", 0.4662, 0.1414, 0.6311], ["C", "2i", 0.4965, 0.2626, 0.507], ["Cl", "2i", 0.0774, 0.1861, 0.1324]], "relaxed_in": "r²SCAN+rVV10", "starting_structure": "a measured one from the Crystallography Open Database"}, "ground_state": {"method": "r²SCAN+rVV10", "program": "dft", "energy_above_hull_meV_per_atom": 199, "magnetic_order": "none"}, "notes_on_the_results": {"notes": ["Every transition is moved up by 1.15 eV, which makes the least direct gap 3.90 eV, as in HSE06. That is also its band gap, to within 0.02 eV.", "The transition across r²SCAN+rVV10's least direct gap, at a point near k = (−0.25, 0.32, 0.48), is forbidden or nearly so: its Kane energy 2|p|²/m is under 0.01 eV. The first transition at that point whose mean Kane energy is 1 eV or more lies 1.48 eV higher.", "Some polarisation reaches 1 per μm at 4.13 eV, and at 4.49 eV all of them do, a spread of 0.36 eV. The first polarisation lies at 48° from c and the last at 36° from b, 87° apart.", "Up to 11 eV, the mean ε₂, smoothed by 0.1 eV, has peaks of 4.3 at 5.3 eV and 5.2 at 6.4 eV.", "The remaining notes are on the crystal's structure and ground state.", "Its volume ends 5% smaller than in the measured structure from which it began. The calculation leaves out thermal and zero-point expansion."]}, "run_times": {"this_property": ["HSE06 single point with band energies (45 atoms, 24 k-points, bands at 6 k-points): 50 s on 32 vCPUs (Intel Xeon).", "r²SCAN+rVV10 single point with independent-particle optics (45 atoms, 48 k-points, 24-point k-mesh for the optics, 188 bands, k·p interpolation between the k-points): 38 s on 16 vCPUs (Intel Xeon).", "r²SCAN+rVV10 single point with independent-particle optics (45 atoms, 48 k-points, 1 k-point for the optics, 69 empty bands): 46 s on 16 vCPUs (Intel Xeon).", "Together these used 49 vCPU-minutes."]}}